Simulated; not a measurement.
{"formula": "Cs3(HSeO4)(SeO4)", "space_group": "P2_1/m", "property": "surface energy and band edges", "of": {"face": "(1 0 1)", "termination": "2 O (out of SeO2), with Cs at 0.76 Å, Se (out of SeO2) at 0.88 Å and O at 1.25 Å beneath it as cut"}, "method": {"name": "r²SCAN on a slab, with HSE06 for the band edges that are marked so", "program": "dft", "known_error": "In our tests on ten faces, ionisation energies were on average 0.4 eV off in HSE06 and 0.8 in r²SCAN, and up to 1.1 and 1.7 too low (MgO), and seven faces' affinities 0.3 and 0.4 eV off on average, and up to 0.9 and 1.2; the surface energy is untested."}, "notes": ["The band edges are the crystal's own, and leave out the face's states in the gap.", "The cut isn't flat, but goes round some atoms.", "The cut breaks 17.5 Cs–O (3.10 to 3.37 Å) bonds per nm², for the two new faces together.", "The slab is bare and stoichiometric. A learned potential (PET-OMat) chose its cut and starting positions, from which r²SCAN relaxed it, with its middle held. A reconstruction may have been missed.", "The remaining notes are on the crystal's structure and ground state.", "The gap in r²SCAN is typically 20 to 30% too narrow, by our tests."], "values": {"surface_energy_J_per_m2": 0.19, "ionisation_energy_eV": 6.98, "electron_affinity_eV": 2.42, "ionisation_energy_hse06_eV": 7.87, "electron_affinity_hse06_eV": 2.05, "gap_at_face_eV": 4.24, "filled_surface_states_above_valence_top_eV": 0.33, "tensile_surface_stress_averaged_over_directions_N_per_m": 0.2, "outer_atoms_move_out_from_slab_middle_A": {"O": -0.06}}, "structure": {"cell": {"a": 8.466, "b": 6.386, "c": 10.908, "beta": 112.08}, "sites": [["Cs", "2e", 0.0025, 0.25, 0.236], ["Cs", "2e", 0.3883, 0.25, 0.0514], ["Cs", "2e", 0.6036, 0.25, 0.4471], ["H", "2e", 0.998, 0.25, 0.7259], ["Se", "2e", 0.2356, 0.25, 0.6767], ["Se", "2e", 0.7621, 0.25, 0.8209], ["O", "2e", 0.0154, 0.25, 0.6365], ["O", "2e", 0.2568, 0.25, 0.5348], ["O", "2e", 0.725, 0.25, 0.958], ["O", "2e", 0.973, 0.25, 0.857], ["O", "4f", 0.3041, 0.037, 0.7629], ["O", "4f", 0.3158, 0.5382, 0.2672]], "relaxed_in": "r²SCAN", "starting_structure": "a measured one, of the deuterated compound, from the Crystallography Open Database", "slab": {"atoms": 112, "thickness_A": 21.2, "surface_cell": {"a": 6.39, "b": 16.13, "gamma": 90.0}}}, "ground_state": {"method": "r²SCAN", "program": "dft", "energy_above_hull_meV_per_atom": 0, "magnetic_order": "none"}, "notes_on_the_results": {"notes": ["Relaxing forms new H–O bonds of 1.05 Å."]}, "run_times": {"this_property": ["The learned potential PET-OMat, first guess at the structure, which DFT may not use (28 atoms): 11 s on 4 vCPUs (AMD EPYC).", "The learned potential PET-OMat, screening and relaxations of candidate slabs, 4 runs: from 3.3 min (at most 128 atoms, 1 face) to 22 min (at most 128 atoms, 14 faces) on 16 vCPUs, summing to 37 min.", "r²SCAN relaxation in a fixed cell, 8 runs (cell with vacuum): from 25 s (56 atoms, 6 k-points, 9 steps) to 2.5 min (84 atoms, 6 k-points, 8 steps) on 16 vCPUs, summing to 9.2 min.", "r²SCAN single point, 14 runs: from 6 s (28 atoms, 36 k-points) to 62 s (112 atoms, 8 k-points, cell with vacuum) on 16 vCPUs, summing to 7.0 min.", "r²SCAN single point (28 atoms, 32 k-points): 49 s on 4 vCPUs (Intel Xeon).", "r²SCAN single point with band energies, 4 runs (cell with vacuum): from 48 s (84 atoms, 8 k-points, bands at 14 k-points) to 1.8 min (112 atoms, 8 k-points, bands at 14 k-points) on 16 vCPUs, summing to 5.4 min.", "r²SCAN single point with band energies (28 atoms, 12 k-points, bands at 1 k-point): 34 s on 4 vCPUs (Intel Xeon).", "HSE06 single point with band energies (28 atoms, 12 k-points, bands at 3 k-points): 68 s on 16 vCPUs (Intel Xeon).", "HSE06 single point, 4 runs (cell with vacuum): from 56 s (56 atoms, 4 k-points) to 2.4 min (84 atoms, 2 k-points) on 16 vCPUs, summing to 6.3 min.", "Together these used 18 vCPU-hours.", "These runs were for 4 cuts of its faces together."]}}